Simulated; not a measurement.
{"formula": "NaC3H2O3N3·H2O", "space_group": "P-1", "property": "lattice thermal conductivity", "of": {"temperature_K": 600}, "method": {"name": "the phonons' Boltzmann equation with three-phonon, four-phonon and isotope scattering, and wave-like tunnelling between branches, on forces from r²SCAN+rVV10", "program": "The DFT code, phono3py 4.13 and FourPhonon 1.3, with our own scripts for the force constants", "known_error": "In our tests near 300 K, some in PBEsol, crystals that were too anharmonic for this method or had imaginary modes came out at 0.3 to 4 times the measured value."}, "notes": ["An element's sites are numbered in the order in which the structure lists them.", "Wavevectors q are in the reciprocal axes of the conventional cell.", "The remaining notes are on the crystal's structure and ground state.", "The gap in r²SCAN+rVV10 is typically 20 to 30% too narrow, by our tests."], "caution": "Some of these results are doubtful; see the notes after them.", "values": {"conductivity_W_per_m_K": null}, "structure": {"cell": {"a": 3.474, "b": 9.087, "c": 9.129, "alpha": 91.43, "beta": 100.48, "gamma": 91.43}, "sites": [["Na", "2i", 0.1708, 0.3786, 0.3697], ["C", "2i", 0.1945, 0.9934, 0.3028], ["C", "2i", 0.2491, 0.7309, 0.3431], ["C", "2i", 0.3859, 0.8227, 0.1233], ["O", "2i", 0.1244, 0.1184, 0.346], ["O", "2i", 0.2297, 0.6328, 0.4349], ["O", "2i", 0.3999, 0.5825, 0.7946], ["O", "2i", 0.492, 0.8097, 0.0009], ["N", "2i", 0.1613, 0.8726, 0.3852], ["N", "2i", 0.3094, 0.9644, 0.1712], ["N", "2i", 0.3528, 0.7078, 0.2104], ["H", "2i", 0.0749, 0.8839, 0.4869], ["H", "2i", 0.3633, 0.0515, 0.1059], ["H", "2i", 0.4831, 0.4821, 0.8189], ["H", "2i", 0.451, 0.6443, 0.8854]], "relaxed_in": "r²SCAN+rVV10", "starting_structure": "a measured one from the Crystallography Open Database"}, "ground_state": {"method": "r²SCAN+rVV10", "program": "dft", "energy_above_hull_meV_per_atom": 5, "magnetic_order": "none"}, "notes_on_the_results": {"notes": ["The conductivity isn't settled, since the calculation gives its phonons a mean width of 20.4% of their frequencies, counting none as over 100%, which is too wide for the method, whose limit is 8%. That width may be the method's error, since the crystal has stiff bonds, with phonons up to 3588 cm⁻¹, and where such bonds swing, as in a molecular ion, this method can overstate four-phonon scattering. Without four-phonon scattering, whose calculated rates are unsure once they are so high, the mean width would be 4.2%. The fitted force constants give no imaginary phonon.", "Much of the heat would pass by tunnelling between modes, which this method overestimates in a crystal of weakly bound layers, chains or molecules. The solution itself came to 1.49 W/(m K), as a mean over directions. That and the figures below may be far off, and count as no values. In our tests, crystals that were too anharmonic mostly came out at 0.4 to 0.9 times their measured conductivities, but CuI at 4 times. The force constants were fitted to the forces in 142 randomly displaced supercells, with Born charges found by perturbation theory with r²SCAN.", "By direction, the solution came to 0.90 W/(m K) along a, 1.90 along b and 1.82 along c, and its principal values are 0.61, 1.73 and 2.12. The lowest lies 16° from the normal to b and c. The lowest isn't settled, since much of it is tunnelling between modes, which this method overestimates across weakly bound layers or chains.", "The heat capacity is 3.03 MJ/(m³ K). In displacements as large as classical thermal motion's, the cubic forces are 18% of the harmonic ones. The strongest bonds set that figure, which says little of a loosely held atom. Over all the modes, most of which carry little heat, the phonons' widths are on average 20.4% of their frequencies, and would be 4.2% without four-phonon scattering. Four-phonon collisions make 41% of the scattering of those that carry the heat.", "Half of the heat is carried by phonons below 53 cm⁻¹, and nine tenths below 135, in a spectrum that reaches 3588 and whose widest gap runs from 1784 to 3070. Half is carried by free paths of over 3.9 nm, in modes that hold 0.68% of the heat capacity. Half is carried by phonons that are faster than 2.6 km/s, and half by those that live longer than 1.4 ps. These medians follow whichever modes still carry the heat, so more scattering can raise them.", "By frequency, in steps of 25 cm⁻¹ from zero, the shares of the heat are 12, 34, 26, 11, 7, 4, 2, 1 and 1%, with 4% above 225. By branch, counted from the lowest at each wavevector, the first 6 carry 29, 31, 14, 5, 3 and 2%, and the other 84 together 16%.", "These are the 8 modes with the largest shares of the heat on this mesh of 275 wavevectors, each with its number of equivalent wavevectors, its frequency, speed and lifetime, and their joint share: branch 1 at q = (1/11, 0, 0), ×2, 18 cm⁻¹, 4.0 km/s, 7.2 ps, 5.2%; branch 2 at q = (0, 0, 1/5), ×2, 26 cm⁻¹, 3.9 km/s, 6.5 ps, 3.6%; branch 3 at q = (0, 1/5, 0), ×2, 54 cm⁻¹, 7.0 km/s, 1.6 ps, 2.8%; branch 2 at q = (0, 1/5, 0), ×2, 26 cm⁻¹, 3.3 km/s, 6.8 ps, 2.8%; branch 2 at q = (1/11, 0, −1/5), ×2, 37 cm⁻¹, 4.1 km/s, 3.8 ps, 2.6%; branch 2 at q = (1/11, 0, 0), ×2, 19 cm⁻¹, 3.1 km/s, 5.3 ps, 2.4%; branch 3 at q = (1/11, 1/5, 0), ×2, 53 cm⁻¹, 6.0 km/s, 1.5 ps, 1.9%; branch 3 at q = (0, 0, 1/5), ×2, 42 cm⁻¹, 5.3 km/s, 1.6 ps, 1.7%. The modes nearest Γ also stand for the longer waves that the mesh misses, so their shares, and those of the lowest frequencies, depend on the mesh. The four-phonon rates are sampled at random, so the lifetime and share of a mode that is scattered mostly that way can be far off.", "It would be 37% higher without four-phonon scattering, the same with one isotope of each element, and the same by relaxation times, which treat every collision as resisting the flow. Tunnelling between modes gives 67% of it, or 0.99 W/(m K), which is left out of the shares of the heat above. Our own correction for the longest sound waves, which phono3py's mesh samples poorly, gives 5% of the conductivity. In grains of 100 nm, whose walls scatter every phonon, it is 1.45 W/(m K), or 97% as much. That includes 0.99 W/(m K) of tunnelling, which was calculated again with the walls' scattering added to the modes' widths. Of the heat in those grains, tunnelling aside, half is carried below 54 cm⁻¹ and nine tenths below 140, and the lowest three branches carry 72%. Tunnelling isn't calculated again for the mean values without four-phonon scattering and with one isotope of each element, but is held at 0.99 W/(m K).", "By the fitted force constants, the lowest optical mode at Γ is 71 cm⁻¹, moving the atoms mostly along a, with 49% of its kinetic energy on O (23% on O3 and 10% on O1), 29% on Na and 11% on N; and the lowest mode of the waves that double the cell, at q = (0, 0, 1/2), is 27 cm⁻¹, moving the atoms mostly along a, with 38% of its kinetic energy on O (15% on O3 and 12% on O2), 22% on N, 20% on Na and 18% on C. Under 40 cm⁻¹ the fit can be off by tens of cm⁻¹, and can hide a weak instability. A mode can be low because its atoms are heavy, so these shares needn't show which atom is held most loosely.", "At 600 K its phonons are strongly damped. Heat then also shifts their frequencies, which is left out, and can change the value by a third or more. The widths and the four-phonon share may be too high, and the conductivity too low, since the crystal has stiff bonds, with phonons up to 3588 cm⁻¹, and where such bonds swing, as in a molecular ion, this method can overstate four-phonon scattering. Hydrogen's zero-point motion is large, and its effect on the force constants is left out. In our test, r²SCAN gave LiH 1.5 times its measured conductivity, and NaH 3 times a pressed pellet's.", "In its harmonic spectrum, by frozen waves, a mode at Γ or on the zone's boundary is too soft, beside the calculation's noise, to be sure of its frequency or that it's real.", "The remaining notes are on the crystal's structure and ground state.", "Its volume ends 5% smaller than in the measured structure from which it began. The calculation leaves out thermal and zero-point expansion."]}, "run_times": {"this_property": ["Drawing of randomly displaced supercells: 8 s on 4 vCPUs (AMD EPYC).", "r²SCAN+rVV10 single point, 146 runs: from 6 s (90 atoms, 2×2×2 k-mesh) to 18 s (150 atoms, 4 k-points) on 16 vCPUs (AMD EPYC), summing to 26 min.", "r²SCAN DFPT permittivity and Born charges with their ground state (30 atoms, 40 k-points, further k-points of its own for the field's response): 15 s on 16 vCPUs (AMD EPYC).", "phono3py and FourPhonon, phonon Boltzmann transport with three-phonon scattering and randomly sampled four-phonon processes, after a fit of force constants to given forces (30 atoms, 275 three-phonon q-points): 20 min on 32 vCPUs (AMD EPYC).", "Together these used 18 vCPU-hours."]}}